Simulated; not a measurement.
{"formula": "K4U3MoO12", "space_group": "I4/mmm", "property": "a calculation that gave no result", "of": {"calculation": "the phonons' Boltzmann equation", "settings": {"functional": "r2SCAN+U", "temperature": 300, "grain": 100}}, "method": {"name": "the phonons' Boltzmann equation, for the crystal as relaxed in r²SCAN+U (U = 1 eV on uranium and 2.7 eV on Mo)", "program": "dft"}, "notes": ["The remaining notes are on the crystal's structure and ground state.", "The ground state's moments on uranium are the spins alone, without the orbital moments that spin–orbit coupling brings. The real moments on uranium, and their order, may be quite different, or they may vanish.", "The gap in r²SCAN+U may be too narrow, but a U on Mo or W can also open a gap in a crystal that is really a metal.", "r²SCAN+U can choose the wrong magnetic order, or give one to a crystal that really has none.", "With a U, an order of the d orbitals can distort a crystal far more than it really does."], "caution": "The crystal's structure or ground state is in some doubt; see the notes after the results.", "structure": {"cell": {"a": 8.465, "c": 8.477}, "sites": [["K", "8f", 0.25, 0.25, 0.25], ["U", "2a", 0, 0, 0], ["U", "4c", 0, 0.5, 0], ["Mo", "2b", 0, 0, 0.5], ["O", "4d", 0, 0.5, 0.25], ["O", "4e", 0, 0, 0.2445], ["O", "8i", 0.2568, 0, 0], ["O", "8j", 0.2421, 0.5, 0]], "relaxed_in": "r²SCAN+U (U = 1 eV on uranium and 2.7 eV on Mo)", "starting_structure": "a calculated one from the Alexandria database"}, "ground_state": {"method": "r²SCAN+U", "program": "dft", "energy_above_hull_meV_per_atom": 76, "magnetic_order": "ferromagnetic", "kind_of_order_is_decided_in_this_method": false}, "notes_on_the_results": {"notes": ["The conductivity isn't settled, since in 1 of the first 2 pairs of displaced supercells the electrons settled with other magnetic moments than the crystal's at rest.", "The remaining notes are on the crystal's structure and ground state.", "The crystal's relaxation began in space group Im-3m with 20 atoms in the primitive cell, and didn't keep that symmetry.", "The magnetic order is undecided, since the lowest states are too close to rank with confidence."]}, "run_times": {"this_calculation": ["Drawing of randomly displaced supercells: 2 s on 4 vCPUs (AMD EPYC).", "r²SCAN+U single point, 4 runs (spin-polarised): from 1.7 min (60 atoms, 9 k-points) to 14 min (100 atoms, 2×2×2 k-mesh) on 16 vCPUs (AMD EPYC), summing to 27 min.", "Together these used 7.2 vCPU-hours."]}}